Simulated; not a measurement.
{"formula": "Eu(OH)Br", "space_group": "C2/m", "property": "magnetic ground state among collinear orders", "method": {"name": "r²SCAN", "program": "dft", "known_error": "On compounds whose moments are Eu's in our tests, it told rightly whether a magnet has a net moment or is an antiferromagnet in 40 of 65, gave a net moment to 25 of the 51 antiferromagnets, and gave moments to all 6 that have no magnetic order. Its competing phases and elements may have used any of our builds. Put on one zero, their energies agreed within 0.13 meV per atom in nine of ten, but about one magnetic run in fifty ended in another state."}, "notes": ["The moments are spins alone, and a site's is that within a sphere whose radius is about 0.4 of its atom's shortest bond.", "r²SCAN can make the volume of a compound of divalent Eu 5% too small.", "r²SCAN puts europium's filled 4f states too high, so the real gap may be much wider than r²SCAN's."], "caution": "Some of these results are doubtful; see the notes after them.", "structure": {"cell": {"a": 11.011, "b": 4.235, "c": 7.213, "beta": 107.3}, "sites": [["Eu", "4i", 0.198, 0, 0.2692], ["O", "4i", 0.3509, 0, 0.5967], ["H", "4i", 0.4413, 0, 0.6154], ["Br", "4i", 0.1062, 0, 0.8151]], "relaxed_in": "r²SCAN", "starting_structure": "a calculated one, made by putting other elements into a structure from the Materials Project or the Crystallography Open Database and relaxing it with the learned potential PET-OMat"}, "values": {"magnetic_order": "ferromagnetic", "kind_of_order_is_decided_in_this_method": true, "net_moment_μB_per_formula_unit": 7.0, "magnetisation_T": 1.02, "site_moments_μB": {"Eu": 6.73}, "list_of_orders": [{"order": "parallel spins", "energy_meV_per_magnetic_atom": 0}, {"order": "spins opposed in none of the Eu–Eu pairs at 3.82 Å, all at 4.85 Å, all at 4.90 Å and none at 5.90 Å", "energy_meV_per_magnetic_atom": 1.2}, {"order": "spins opposed in none of the Eu–Eu pairs at 3.82 Å, none at 4.85 Å, all at 4.90 Å and all at 5.90 Å", "energy_meV_per_magnetic_atom": 2.3}, {"order": "spins opposed in none of the Eu–Eu pairs at 3.82 Å, all at 4.85 Å, none at 4.90 Å and all at 5.90 Å", "energy_meV_per_magnetic_atom": 2.6}, {"order": "spins opposed in all of the Eu–Eu pairs at 3.82 Å, none at 4.85 Å, none at 4.90 Å and none at 5.90 Å", "energy_meV_per_magnetic_atom": 3.1}]}, "ground_state": {"method": "r²SCAN", "program": "dft", "energy_above_hull_meV_per_atom": 0}, "notes_on_the_results": {"notes": ["By their coarse meshes of k-points, the list's energies can be several meV off.", "Going by its formulas, the lowest mixture of competing phases holds more trivalent Eu than the crystal does. r²SCAN binds that ion too weakly, and so puts the crystal too low against that mixture.", "This is the lowest state found from 13 collinear starts. The list's distances and energies, per Eu, are from rougher runs with fewer k-points, on the structure relaxed from parallel spins. With the full k-points, and relaxed only where that promised a gain, the best other state lies 1.2 meV per Eu higher. The list leaves out further states, from +3.2 up."]}}